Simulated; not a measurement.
{"formula": "C16H12BrN", "space_group": "C2", "property": "band gap", "method": {"name": "HSE06, without phonons or spin–orbit coupling, but for the values that name the coupling", "program": "dft", "known_error": "In our tests on crystals of molecules or rare-gas atoms, HSE06's gap was 2 to 4.6 eV narrower than our G₀W₀'s and 3.8 narrower than one measured band gap, though 0.3 above one edge of absorption."}, "notes": ["Coordinates of k are in the reciprocal axes of the conventional cell."], "values": {"band_gap_eV": 4.73, "gap_type": "indirect", "valence_top_at": "zone-boundary point k = (1, 0, −0.5)", "conduction_bottom_at": "zone-boundary point k = (1, 0, 0)", "least_direct_gap_eV": 4.78, "least_direct_gap_at": "zone-boundary point k = (1, 0, 0)", "band_gap_with_spin_orbit_eV": 4.73}, "structure": {"cell": {"a": 17.552, "b": 6.616, "c": 10.79, "beta": 99.97}, "sites": [["C", "4c", 0.0056, 0, 0.2526], ["C", "4c", 0.0075, 0.345, 0.8182], ["C", "4c", 0.0227, 0.1523, 0.1729], ["C", "4c", 0.0412, 0.0398, 0.6585], ["C", "4c", 0.0548, 0.3846, 0.7306], ["C", "4c", 0.0719, 0.2328, 0.6495], ["C", "4c", 0.1094, 0.4825, 0.5028], ["C", "4c", 0.122, 0.2844, 0.5553], ["C", "4c", 0.152, 0.1293, 0.4727], ["C", "4c", 0.1744, 0.6274, 0.1047], ["C", "4c", 0.1884, 0.426, 0.0803], ["C", "4c", 0.2071, 0.7197, 0.2165], ["C", "4c", 0.2094, 0.2176, 0.5758], ["C", "4c", 0.2288, 0.9073, 0.7155], ["C", "4c", 0.237, 0.3172, 0.172], ["C", "4c", 0.2434, 0.1101, 0.6924], ["H", "4c", 0.0061, 0.4652, 0.1208], ["H", "4c", 0.0303, 0.8503, 0.2486], ["H", "4c", 0.0597, 0.1214, 0.1047], ["H", "4c", 0.0518, 0.9206, 0.5947], ["H", "4c", 0.0777, 0.5359, 0.7238], ["H", "4c", 0.132, 0.9759, 0.4806], ["H", "4c", 0.1547, 0.1773, 0.3777], ["H", "4c", 0.1621, 0.3557, -0.0075], ["H", "4c", 0.1911, 0.8189, 0.6458], ["H", "4c", 0.1937, 0.8759, 0.2341], ["H", "4c", 0.2463, 0.3346, 0.5481], ["H", "4c", 0.2491, 0.1602, 0.154], ["N", "4c", 0.0999, 0.6438, 0.4616], ["Br", "4c", 0.1082, 0.7832, 0.9828]], "relaxed_in": "r²SCAN+rVV10", "starting_structure": "a measured one from the Crystallography Open Database"}, "ground_state": {"method": "r²SCAN+rVV10", "program": "dft", "energy_above_hull_meV_per_atom": 270, "band_gap_eV": 3.97, "magnetic_order": "none"}, "notes_on_the_results": {"notes": ["At their nearest, the two edges' k-points lie 0.30 Å⁻¹ apart.", "Spin–orbit coupling doesn't change the gap in r²SCAN on this structure, and so is taken not to change HSE06's."]}, "run_times": {"this_property": ["HSE06 single point with band energies (60 atoms, 9 k-points, bands at 5 k-points): 26 s on 16 vCPUs (AMD EPYC).", "r²SCAN single point, 2 runs (60 atoms): 7 s (16 k-points) and 20 s (72 k-points) on 16 vCPUs (AMD EPYC).", "r²SCAN single point with band energies, 2 runs (60 atoms, 16 k-points): 25 s (bands at 34 k-points) and 30 s (bands at 57 k-points) on 16 vCPUs.", "r²SCAN+SOC single point with band energies (60 atoms, 16 k-points, with a search for the band edges over many further k-points): 2.1 min on 16 vCPUs (AMD EPYC).", "Together these used 63 vCPU-minutes.", "Of these, the runs added for a study of the band edges with spin–orbit coupling (methods run: r²SCAN, r²SCAN+SOC) used 56 vCPU-minutes.", "A calculation may also rest on runs that weren't added for it."]}}